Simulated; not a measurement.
{"formula": "Sc6Ge2AsTe3", "space_group": "C2/m", "property": "plasma frequency and Fermi velocity", "method": {"name": "r²SCAN", "program": "The DFT code and BoltzTraP2 26.3.1", "known_error": "In our tests on 28 metals, its plasma frequencies missed the measured ones by 13% in the median and were mostly too high, most of all in the magnets Fe and FeSn, at 1.7 and 2.6 times the measured."}, "notes": ["BoltzTraP2 interpolated the bands from 1513 irreducible k-points. The sums over the Fermi surface are at 300 K, without spin–orbit coupling. The plasma frequency is Drude's, unscreened. All electrons are taken to have one mean free path λ, which isn't calculated. Correlations that make electrons heavier are left out."], "structure": {"cell": {"a": 17.677, "b": 4.003, "c": 8.129, "beta": 104.43}, "sites": [["Sc", "4i", 0.1605, 0, 0.1038], ["Sc", "4i", 0.1741, 0, 0.5648], ["Sc", "4i", 0.4908, 0, 0.7662], ["Ge", "4i", 0.3335, 0, 0.6674], ["As", "2a", 0, 0, 0], ["Te", "2c", 0, 0, 0.5], ["Te", "4i", 0.3345, 0, 0.1662]], "relaxed_in": "r²SCAN", "starting_structure": "a calculated one from the Alexandria database"}, "values": {"plasma_frequency_eV": 2.88, "rms_fermi_velocity_1e5_m_per_s": 5.56, "resistivity_times_mean_free_path_1e-16_ohm_m2": 33.6, "lowest_plasma_frequency_eV": 2.49, "highest_plasma_frequency_eV": 3.13, "resistivity_times_mean_free_path_along_best_axis_1e-16_ohm_m2": 29.0, "resistivity_times_mean_free_path_along_worst_axis_1e-16_ohm_m2": 42.9}, "ground_state": {"method": "r²SCAN", "program": "dft", "energy_above_hull_meV_per_atom": 12, "magnetic_order": "none"}, "notes_on_the_results": {"notes": ["The plasma frequency is 3.13 eV along b, 2.99 at 32° from the normal to the ab plane and 2.49 at 10° from [10−1], with a root mean square of 2.88. On their own k-mesh, these sums have 0.24 states per eV and atom at the Fermi level.", "The resistivity times λ is 29.0 × 10⁻¹⁶ Ω m² along b, 31.7 at 26° from the normal to the ab plane and 42.9 at 4° from [10−1], with a harmonic mean of 33.6."]}, "run_times": {"this_property": ["r²SCAN single point with band energies, 7 runs (12 atoms, 160 k-points): from 14 s (bands at 86 k-points) to 60 s (bands at 1,513 k-points) on 16 vCPUs (AMD EPYC), summing to 3.6 min.", "BoltzTraP2, band interpolation and Boltzmann transport, 4 runs (12 atoms, 5 bands): from 2 s (205 irreducible k-points) to 10 s (1,513 irreducible k-points) on 4 vCPUs, summing to 19 s.", "Together these used 60 vCPU-minutes."]}}